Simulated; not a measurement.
{"what": "The least recoil energy that knocks HCl off a surface, as in sputtering and in the ion step of plasma atomic layer etching", "surface": "α-quartz SiO₂(0001) with 9.7 geminal silanols per nm², then modified (added HCl: 1 in the cell, or 0.7 per nm²)", "kick": "It's given to the group HCl, led by its Cl, along the outward normal.", "series": "Other records change the material, its ending, the modifier, its coverage, the kicked atoms or the angle.", "method": "Born–Oppenheimer molecular dynamics in plane-wave PAW DFT, with r²SCAN in VASP, a cutoff of 400 eV and no dipole correction. It has Γ alone, Gaussian smearing of 0.08 eV, whose free energy it follows, and the PAW files Cl, H, O and Si.", "search": "The kicked atoms are given one common velocity, and the rest start still, at 0 K. Velocity Verlet moves them on VASP's forces, with no thermostat and a time step that keeps each move under about 0.1 Å. As bonds stretch, the electrons are solved again from spin-polarised starts, and a lower state is taken. A trial near the threshold then goes back to about where that state became the lower. The energy that it still gains is added to the outward motion of the kicked atoms and their ligands. A trial ends once the leading atom has turned back, or has come clear, with whatever it carries, by 2.5 Å more than the covalent radii's sum and at least 4 Å, or by 0.8 Å less once it's over the whole slab and pulled by under 0.2 eV/Å. One that does neither in 1.6 ps or 700 steps, or that nears the slab's next image, counts as not leaving. One that is clear counts as leaving if it has energy to spare. That is its kinetic energy along the normal, less the binding that remains and the numerical drift of the total energy, of which a hot molecule, or one with atoms that weren't kicked, is charged only its rise's share. The binding comes from the slab and the fragment calculated apart, each neutral and as it stands. Kicks are tried until one that takes it off and one that doesn't lie within 6%. That assumes that a stronger kick never does less, which can fail where the atom runs into others or can take them with it. Where that seemed likely, a weaker kick was tried too.", "limits": "This is one site and one direction, and counts only the first flight. What leaves is taken to be neutral, and the electrons stay in their lowest state that was found. Their total spin is free to change, which a real flight may be too quick for, and would then cost more. There are no vibrations, which would spread the threshold, and no spin–orbit coupling, which would lower it for a heavy open-shell atom. It isn't the ion energy at which sputtering begins, since an ion passes on only part of its energy, and that has to be turned outwards.", "check_against_measurements": "Three thresholds in r²SCAN were checked against electron-beam damage. A threshold's largest part is the energy to free an atom, which was checked by 24 elements' cohesive energies, without zero-point or spin–orbit terms. In r²SCAN those are a mean of 0.36 eV (6%) off, and the differences between elements 0.51 eV (25%), of which 94% have the right sign. The three thresholds meet the marks that were set beforehand, and those differences miss theirs, of 20%. Neither check has a surface of this sort, so it's unchecked.", "slab": "ClH₂₉O₈₄Si₃₅, over 144 Å². The slab was cut from the bulk crystal, with five planes of Si. Its lowest layers are held at the bulk's places, and their cut bonds are capped with OH. Its top was annealed with the learned potential PET-MAD-S 1.6, and r²SCAN+rVV10 then chose among several forms. The modified layer is the lowest, in r²SCAN+rVV10 in our DFT code, of those that learned potentials proposed after 3,671 trial structures. A plasma leaves a layer that is less ordered, and often thicker. Its lattice is r²SCAN+rVV10's, from our DFT code. Its free atoms were relaxed in r²SCAN in VASP, to a largest force of 0.04 eV/Å.", "threshold_in_r²SCAN": {"eV": 0.391, "between_eV": [0.3795, 0.4004], "found": "where the spare energy vanishes, by interpolation", "the_Cl_leaves_just_above_it_as": "HCl", "ratio_to_the_frozen_removal_energy": 0.71}, "the_kicked_atoms": {"about": "In r²SCAN, before the kick. Bonds are judged by distance, up to 1.25 times the covalent radii's sum, but none is counted between a compound's cations, and only one for an H on a non-metal. Bader's charges scatter by about 0.1 e between like atoms.", "kicked_mass_Da": 36.5, "depth_of_the_Cl_under_the_highest_atom_Å": 0.0, "bonds_to_the_rest_Å": "none", "bonds_within_the_group_Å": {"Cl–H": [1.34]}, "nearest_contact": "H–O, at 1.62 Å. With no bond by that rule, it may still be held by its charge or by hydrogen bonds.", "Bader_charges_e": {"the_kicked_Cl": -0.48, "the_whole_group": -0.02}, "the_slab's_gap_on_these_k_points_eV": 6.47}, "frozen_removal_energy": {"about": "The energy to take the kicked atoms far away with every atom frozen, theirs and the slab's, as single points on the r²SCAN structure. The slab and the free atoms are each neutral, and each the lowest that a few starting spins led to. The other methods start from r²SCAN's electronic states, and only rVV10 has long-range dispersion. Nothing relaxes, so it's more than a desorption energy.", "eV": {"r²SCAN": 0.55, "r²SCAN+rVV10": 0.65, "PBEsol": 0.62, "RPBE": 0.3, "HSE06": 0.47}, "the_methods": "agree that it costs energy", "spread_eV": 0.35, "spread_%_of_r²SCAN's": 62.8, "moments_in_r²SCAN_μB": {"free HCl": 0, "the slab that is left": 0.0}}, "trials_in_r²SCAN": [{"kick_eV": 0.3795, "outcome": "HCl comes clear, but would fall back", "after_fs": 280, "steps_calculated": 187, "highest_rise_of_the_group's_centre_Å": 1.91, "kinetic_energy_along_the_normal_eV": 0.02, "binding_that_remains_eV": 0.03, "spare_eV": -0.01, "drift_of_the_total_energy_%_of_the_kick": 0.7}, {"kick_eV": 0.4004, "outcome": "HCl leaves", "after_fs": 235, "steps_calculated": 157, "highest_rise_of_the_group's_centre_Å": 1.88, "kinetic_energy_along_the_normal_eV": 0.04, "binding_that_remains_eV": 0.03, "spare_eV": 0.01, "drift_of_the_total_energy_%_of_the_kick": -0.4}, {"kick_eV": 0.4283, "outcome": "HCl leaves", "after_fs": 181, "steps_calculated": 121, "highest_rise_of_the_group's_centre_Å": 1.74, "kinetic_energy_along_the_normal_eV": 0.07, "binding_that_remains_eV": 0.04, "spare_eV": 0.03, "drift_of_the_total_energy_%_of_the_kick": -1.1}, {"kick_eV": 0.6426, "outcome": "HCl leaves", "after_fs": 115, "steps_calculated": 77, "highest_rise_of_the_group's_centre_Å": 1.71, "kinetic_energy_along_the_normal_eV": 0.27, "binding_that_remains_eV": 0.06, "spare_eV": 0.21, "drift_of_the_total_energy_%_of_the_kick": -0.1}, {"kick_eV": 1.071, "outcome": "HCl leaves", "after_fs": 81, "steps_calculated": 54, "highest_rise_of_the_group's_centre_Å": 1.72, "kinetic_energy_along_the_normal_eV": 0.69, "binding_that_remains_eV": 0.08, "spare_eV": 0.61, "drift_of_the_total_energy_%_of_the_kick": 0.3}], "the_slowest_flight_that_left": {"about": "In r²SCAN, after the kick of 0.4004 eV. The rise, the kinetic energy and the pull are along the normal, for the centre of mass of the kicked atoms with any ligands that hung on them, less any that have broken away. Their moment is that within the PAW spheres, which hold only part of it.", "columns": ["fs", "rise_Å", "kinetic_energy_eV", "the_cell's_potential_energy_eV", "pull_back_eV_per_Å", "moment_μB"], "rows": [[37.3, 0.51, 0.29, 0.1, 0.31, 0.0], [83.8, 1.0, 0.15, 0.22, 0.25, 0.0], [157.3, 1.5, 0.06, 0.28, 0.07, 0.0]], "hardest_pull_eV_per_Å": 0.31, "at_a_rise_of_Å": 0.58, "as_HCl_comes_clear": {"angle_from_the_normal_deg": 22, "kinetic_energy_of_its_sideways_motion_eV": 0.01, "kinetic_energy_of_its_rotation_and_vibration_eV": 0.01, "kinetic_energy_of_the_slab_eV": 0.08, "largest_move_of_an_atom_of_the_slab_Å": 1.2}}, "tests_of_the_method": {"The frozen removal energy in r²SCAN on a shifted 2×2 mesh": {"eV": 0.55, "difference_eV": 0.0, "difference_%": 0.0}}, "structure": {"about": "In Å, with atoms counted from 0.", "cell": [[12.878, 0.0, 0.0], [-6.439, 11.153, 0.0], [0.0, 0.0, 25.5]], "symbols": ["Si", "Si", "Si", "Si", "Si", "Si", "Si", "O", "O", "O", "O", "O", "O", "O", "O", "O", "O", "O", "O", "O", "O", "Si", "Si", "Si", "Si", "Si", "Si", "Si", "O", "O", "O", "O", "O", "O", "O", "O", "O", "O", "O", "O", "O", "O", "H", "H", "H", "H", "H", "H", "H", "H", "H", "H", "H", "H", "H", "H", "O", "O", "O", "O", "O", "O", "O", "O", "O", "O", "O", "O", "O", "O", "Si", "Si", "Si", "Si", "Si", "Si", "Si", "O", "O", "O", "O", "O", "O", "O", "O", "O", "O", "O", "O", "O", "O", "Si", "Si", "Si", "Si", "Si", "Si", "Si", "O", "O", "O", "O", "O", "O", "O", "O", "O", "O", "O", "O", "O", "O", "Si", "Si", "Si", "Si", "Si", "Si", "Si", "O", "O", "O", "O", "O", "O", "O", "H", "H", "H", "O", "O", "O", "O", "O", "O", "O", "H", "H", "H", "H", "Cl", "H", "H", "H", "H", "H", "H", "H", "H"], "positions": [[-0.493, 2.562, 3.098], [-1.413, 7.342, 3.098], [4.106, 0.968, 3.098], [3.186, 5.748, 3.098], [2.267, 10.528, 3.098], [7.786, 4.155, 3.098], [6.866, 8.935, 3.098], [0.478, 3.7, 3.697], [-0.442, 8.48, 3.697], [5.077, 2.107, 3.697], [4.157, 6.887, 3.697], [9.677, 0.514, 3.697], [8.757, 5.293, 3.697], [-5.042, 10.073, 3.697], [-2.709, 11.097, 4.291], [2.81, 4.724, 4.291], [1.891, 9.504, 4.291], [7.41, 3.131, 4.291], [6.49, 7.911, 4.291], [-0.869, 1.538, 4.291], [-1.789, 6.317, 4.291], [-3.974, 10.299, 4.89], [1.545, 3.926, 4.89], [0.625, 8.706, 4.89], [6.144, 2.333, 4.89], [5.224, 7.113, 4.89], [10.744, 0.739, 4.89], [-3.054, 5.519, 4.89], [0.299, 1.628, 2.0], [-0.621, 6.408, 2.0], [4.898, 0.035, 2.0], [3.978, 4.815, 2.0], [3.058, 9.595, 2.0], [8.578, 3.222, 2.0], [7.658, 8.001, 2.0], [-1.658, 3.46, 2.441], [-2.578, 8.24, 2.441], [2.942, 1.867, 2.441], [2.022, 6.647, 2.441], [7.541, 0.274, 2.441], [6.621, 5.054, 2.441], [5.701, 9.833, 2.441], [0.004, 0.703, 2.009], [-0.916, 5.483, 2.009], [-1.836, 10.263, 2.009], [3.683, 3.89, 2.009], [2.764, 8.669, 2.009], [8.283, 2.296, 2.009], [7.363, 7.076, 2.009], [10.314, 3.192, 2.192], [-3.484, 7.972, 2.192], [2.035, 1.599, 2.192], [1.115, 6.379, 2.192], [6.634, 0.006, 2.192], [5.714, 4.786, 2.192], [4.794, 9.565, 2.192], [2.004, 2.516, 5.513], [1.076, 7.294, 5.522], [6.607, 0.919, 5.504], [5.719, 5.695, 5.473], [4.76, 10.475, 5.505], [10.296, 4.115, 5.523], [-3.502, 8.902, 5.541], [-4.662, 11.155, 6.087], [0.869, 4.77, 6.094], [-0.056, 9.549, 6.089], [5.455, 3.17, 6.083], [4.555, 7.945, 6.099], [10.083, 1.591, 6.097], [9.146, 6.371, 6.086], [1.756, 1.482, 6.73], [0.823, 6.25, 6.731], [-0.086, 11.032, 6.714], [5.427, 4.663, 6.679], [4.515, 9.433, 6.718], [10.049, 3.072, 6.735], [-3.756, 7.845, 6.741], [0.344, 1.714, 7.482], [-0.613, 6.422, 7.45], [4.921, 0.075, 7.433], [3.975, 4.908, 7.328], [3.07, 9.616, 7.415], [8.603, 3.27, 7.432], [7.683, 8.046, 7.448], [2.923, 1.704, 7.827], [1.968, 6.48, 7.851], [7.512, 0.103, 7.816], [6.552, 4.864, 7.818], [5.67, 9.665, 7.826], [-1.686, 3.3, 7.859], [-2.611, 8.033, 7.871], [-0.406, 2.635, 8.585], [-1.342, 7.327, 8.575], [4.197, 1.018, 8.529], [3.283, 5.799, 8.481], [2.349, 10.565, 8.509], [7.843, 4.205, 8.509], [6.947, 8.988, 8.537], [0.619, 3.73, 9.181], [-0.279, 8.402, 9.131], [5.258, 2.108, 9.058], [4.331, 6.892, 9.028], [9.866, 0.492, 9.021], [8.862, 5.339, 9.024], [-4.874, 10.08, 9.071], [3.721, 0.203, 9.839], [2.885, 4.895, 9.753], [1.865, 9.759, 9.82], [7.399, 3.387, 9.831], [6.457, 8.177, 9.846], [-0.912, 1.792, 9.869], [-1.831, 6.471, 9.863], [-3.96, 10.459, 10.355], [1.654, 4.068, 10.387], [0.653, 8.847, 10.378], [6.164, 2.48, 10.348], [5.213, 7.268, 10.337], [10.723, 0.875, 10.343], [-3.155, 5.683, 10.348], [1.558, 0.233, 11.345], [0.956, 5.084, 11.457], [-0.271, 9.782, 11.358], [5.248, 3.382, 11.358], [4.278, 8.17, 11.329], [9.734, 1.779, 11.288], [8.846, 6.681, 11.303], [3.315, 7.981, 11.343], [8.783, 1.536, 11.299], [7.891, 6.48, 11.363], [2.347, 2.8, 11.111], [1.444, 7.665, 11.146], [6.913, 1.238, 11.07], [5.956, 6.03, 11.072], [5.006, 10.803, 11.109], [-2.668, 4.374, 11.175], [-3.224, 9.233, 11.107], [1.129, 6.748, 11.328], [5.571, 5.147, 11.262], [4.624, 9.913, 11.274], [-3.623, 8.348, 11.275], [-1.027, 4.082, 13.608], [-1.82, 4.269, 12.55], [-3.0, 3.441, 11.12], [0.409, 4.737, 12.191], [0.6, 0.047, 11.371], [-1.228, 9.591, 11.376], [4.294, 3.171, 11.388], [1.949, 1.913, 11.264], [6.526, 0.353, 11.257]], "held_atoms": [0, 1, 2, 3, 4, 5, 6, 7, 8, 9, 10, 11, 12, 13, 14, 15, 16, 17, 18, 19, 20, 21, 22, 23, 24, 25, 26, 27, 28, 29, 30, 31, 32, 33, 34, 35, 36, 37, 38, 39, 40, 41, 42, 43, 44, 45, 46, 47, 48, 49, 50, 51, 52, 53, 54, 55], "kicked_atoms": [140, 141], "direction_of_the_kick": [0, 0, 1], "moves_of_over_0.2_Å_by_the_end_of_the_trial_at_0.4004_eV": {"O 106": [-0.12, 0.15, 0.13], "O 120": [-0.4, -0.07, -0.15], "O 134": [0.36, 0.1, -0.01], "Cl 140": [-0.14, 0.27, 1.89], "H 141": [0.25, 0.17, 1.74], "H 142": [0.33, 0.13, 0.17], "H 143": [-0.81, 0.07, -0.88]}}, "run_times": ["r²SCAN relaxation in VASP (149 atoms): 1,063 s on 32 vCPUs (Intel Xeon).", "single point in VASP (r²SCAN), 9 runs (147 to 149 atoms): 76 to 324 s each on 32 vCPUs (AMD EPYC, Intel Xeon).", "single points of a free atom or molecule in VASP, in several spin states (r²SCAN), 6 runs (2 atoms): 41 to 147 s each on 16 vCPUs (AMD EPYC).", "a leg of a r²SCAN trajectory in VASP, 7 runs (149 atoms): 212 to 4,544 s each on 32 vCPUs (AMD EPYC, Intel Xeon).", "single points in VASP (r²SCAN, r²SCAN+rVV10, PBEsol, RPBE), 2 runs (147 to 149 atoms): 194 to 212 s each on 32 vCPUs (AMD EPYC).", "single points of a free atom or molecule in VASP, in several spin states (r²SCAN, r²SCAN+rVV10, PBEsol, RPBE) (2 atoms): 79 s on 16 vCPUs (AMD EPYC).", "r²SCAN single point in VASP, with Bader's charges by critic2 (149 atoms): 146 s on 32 vCPUs (AMD EPYC).", "single points in VASP (r²SCAN, HSE06), 2 runs (147 to 149 atoms): 487 to 552 s each on 32 vCPUs (AMD EPYC, Intel Xeon).", "single points of a free atom or molecule in VASP, in several spin states (r²SCAN, HSE06) (2 atoms): 90 s on 16 vCPUs (AMD EPYC)."]}